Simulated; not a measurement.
{"formula": "SrAg2GeSe4", "space_group": "Pmn2_1", "property": "refractive index and optical absorption", "method": {"name": "r²SCAN+rVV10 by independent particles, moved to HSE06's gap, without excitons, local fields, phonons or spin–orbit coupling", "program": "dft", "known_error": "In our tests on 54 crystals with direct gaps over 1.2 eV, it missed the refractive index measured below the gap by 3% on average, while Abbe numbers were about a quarter too high, and absorption near the edge was often only half the measured."}, "notes": ["The onsets share the error of HSE06's gap. In our tests on 80 compounds of Cu or Ag, HSE06 missed the measured gap by 0.35 eV on average, and was usually too narrow.", "The remaining notes are on the crystal's structure and ground state.", "r²SCAN+rVV10 puts Cu's and Ag's filled d levels too high, so such a compound's gap is typically 0.6 to 1.1 eV too narrow, and can close."], "caution": "Some of these results are doubtful; see the notes after them.", "structure": {"cell": {"a": 9.808, "b": 6.623, "c": 6.626}, "sites": [["Ag", "4b", 0.2506, 0.2217, 0], ["Sr", "2a", 0, 0.2536, 0.4555], ["Ge", "2a", 0, 0.6868, 1.0099], ["Se", "2a", 0, 0.3407, 0.9294], ["Se", "2a", 0, 0.7247, 0.3659], ["Se", "4b", 0.1992, 0.8352, 0.8856]], "relaxed_in": "r²SCAN+rVV10", "starting_structure": "a calculated one from the Alexandria database"}, "values": {"refractive_index_at_long_wavelengths": 2.57, "electronic_permittivity": 6.63, "refractive_index_at_589_nm": 2.93, "refractive_index_at_589_nm_by_polarisation": {"along a": 2.93, "along b": 2.92, "along c": 2.95}, "birefringence_at_long_wavelengths": 0.108, "birefringence_at_589_nm": 0.033, "abbe_number": null, "onset_of_direct_absorption_at_1_per_μm_eV": 2.01, "onset_above_band_gap_eV": 0.44, "onset_of_direct_absorption_at_10_per_μm_eV": 2.68, "direct_absorption_at_589_nm_per_μm": 1.5, "efficiency_of_an_ideal_solar_cell_0.5_μm_thick_by_direct_absorption_percent": 16.8}, "ground_state": {"method": "r²SCAN+rVV10", "program": "dft", "energy_above_hull_meV_per_atom": 62, "magnetic_order": "none"}, "notes_on_the_results": {"notes": ["Every transition is moved up by 0.54 eV, which makes the least direct gap 1.90 eV, as in HSE06. The band gap in HSE06 is 1.57 eV, and without phonons nothing is absorbed between the two.", "The transition across r²SCAN+rVV10's least direct gap, at Γ, is allowed: its Kane energy 2|p|²/m is 2.46 eV, as a mean over polarisations (0.00 along a, 0.00 along b and 7.4 along c).", "Some polarisation reaches 1 per μm at 1.92 eV, and at 2.35 eV all of them do, a spread of 0.43 eV. By axis, it is first reached at 2.35 eV along a, 2.12 eV along b and 1.92 eV along c.", "Up to 9 eV, the mean ε₂, smoothed by 0.1 eV, has peaks of 4.6 at 3.1 eV, 7.9 at 4.5 eV and 7.9 at 5.8 eV.", "Light of 589 nm lies above the direct gap, so the index there is the real part of a complex one, which we haven't tested and which can change fast with the wavelength. The mean index rises by 0.2701 from 656 to 486 nm, for an Abbe number of 7.2, which doesn't count, since the crystal absorbs at or near those wavelengths.", "Sunlight (AM1.5G) offers 26.6 mA/cm² above the band gap of 1.57 eV, of which a film 500 nm thick on a mirror, with no reflection at its front, absorbs 14.5 by direct transitions. With only the radiative loss of a perfect absorber with that gap, a film's efficiency would be 16.8%. With so indirect a gap a real film also absorbs with a phonon's help, as silicon does, and could be far more efficient.", "The remaining notes are on the crystal's structure and ground state.", "The crystal's relaxation moved far from the starting structure.", "The crystal lies 62 meV per atom above another structure of this formula, one from OQMD in space group I222."]}, "run_times": {"this_property": ["HSE06 single point with band energies (16 atoms, 32 k-points, bands at 1 k-point): 29 s on 32 vCPUs (AMD EPYC).", "r²SCAN+rVV10 single point with independent-particle optics (16 atoms, 36 k-points, 18-point k-mesh for the optics, 214 bands, k·p interpolation between the k-points): 2.2 min on 4 vCPUs (AMD EPYC).", "r²SCAN+rVV10 single point with independent-particle optics (16 atoms, 36 k-points, 1 k-point for the optics, 35 empty bands): 74 s on 4 vCPUs (AMD EPYC).", "Together these used 29 vCPU-minutes."]}}